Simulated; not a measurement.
{"formula": "MgCo4P2", "space_group": "P4_2/mnm", "property": "altermagnetism and spin splitting", "method": {"name": "r²SCAN", "program": "dft", "known_error": "Its classing of a given order agreed with a second analysis for all 137 antiferromagnets in our tests, and r²SCAN overstated the largest splitting by 40% in the one metal that we set against photoemission (Yang et al., arXiv:2405.12575)."}, "notes": ["The remaining notes are on the crystal's structure and ground state.", "r²SCAN puts the magnetic metals Cr, Fe and Co too low in energy beside many of their compounds, so one that has been made can seem unstable, most of all where that element is among its competing phases.", "r²SCAN can give a metal moments that are too large, or that the real one lacks, and can choose the wrong order."], "values": {"is_altermagnet": true, "largest_spin_moment_within_a_sphere_μB": 0.8, "wave_type": "g", "mean_splitting_in_the_top_1_eV_of_filled_states_eV": 0.018, "mean_splitting_in_the_bottom_1_eV_of_empty_states_eV": 0.033, "largest_splitting_in_those_filled_states_eV": 0.245, "largest_spin_polarisation_of_a_current_percent": 0, "is_clearly_below_other_sorts_of_order": null, "best_other_order_less_best_altermagnet_meV_per_magnetic_atom": 7.4}, "structure": {"cell": {"a": 6.858, "c": 3.492}, "sites": [["Mg", "2a", 0, 0, 0], ["Co", "8i", 0.1664, 0.5735, 0], ["P", "4f", 0.2682, 0.2682, 0]], "relaxed_in": "r²SCAN", "starting_structure": "a calculated one from the Alexandria database"}, "ground_state": {"method": "r²SCAN", "program": "dft", "energy_above_hull_meV_per_atom": 94, "magnetic_order": "antiferromagnetic"}, "notes_on_the_results": {"notes": ["In the calculated order, spins are parallel out to 2.48 Å, and opposed in all of the Co–Co pairs at 2.52 Å and in none at 3.49 Å. The real crystal's pattern can be another.", "It is an altermagnet, of g-wave type. No translation or inversion takes one spin's atoms to the other's, but a twofold rotation does. So the two spins' bands are split, with a sign that changes across four surfaces through Γ. Of the orders that were searched, the best that isn't an altermagnet lies 19 meV per Co higher. That compares the best order of each sort on the structure and k-points of the search's rougher runs, and so leaves out what each gains by relaxing. An order that alternates from cell to cell is no altermagnet. For each of the 5 distinct ways to double the cell, the one that is most like this order was also run, with no atom moved from this order's own relaxed structure. The lowest of those, which alternates across the (110) planes, lies 7.4 meV per Co higher. The energy that is given for the best other order counts the lowest of the doubled cells too.", "The splittings leave out spin–orbit coupling, and are between each band and the same band of the other spin at its k-point. A mean splitting is over a mesh of 1,009 k-points that is skewed to keep off the planes where symmetry allows no splitting. The largest splitting found in the top 1 eV of the filled states is 0.25 eV, between −0.05 and +0.19 eV from the Fermi level, at a point near k = (0.3, 0.1, 0.33). Bands are paired in order of energy, which understates a splitting where they cross. By its symmetry, a current is unpolarised in every direction. Here k is in the reciprocal axes of the conventional cell."]}, "run_times": {"this_property": ["r²SCAN single point with band energies (14 atoms, 500 k-points, bands at 504 k-points, spin-polarised): 30 s on 16 vCPUs (AMD EPYC).", "r²SCAN single point, 8 runs (spin-polarised): from 18 s (14 atoms, 320 k-points) to 59 s (28 atoms, 160 k-points) on 16 vCPUs, summing to 3.6 min.", "Together these used 66 vCPU-minutes."]}}